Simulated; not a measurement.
{"formula": "FeNi3", "space_group": "Pm-3m", "property": "the elastic constants, and the bulk, shear and Young's moduli", "method": {"name": "small strains, starting from the crystal as relaxed in revTPSS", "program": "VASP 6.6.1", "run_in": "revTPSS", "as_run": ["VASP strained the relaxed crystal, in revTPSS."], "in_general": "The cell is strained slightly along each independent direction, its atoms are relaxed, and the elastic constants are read from the stresses, in the ground state's own method and magnetic order. The moduli are Hill's means for a dense polycrystal at 0 K. They say how a perfect crystal gives at first, and nothing of when it yields or breaks. Our DFT code, VASP or ABINIT gives the forces and stresses, and our own scripts fit the constants to them. Outside our DFT code they also relax the atoms, and they correct VASP's stress for its cutoff."}, "notes": ["VASP strained the relaxed crystal, in revTPSS."], "caution": "Some of these results are doubtful; see the notes after them.", "structure": {"cell": {"a": 3.487}, "sites": [["Fe", "1a", 0, 0, 0], ["Ni", "3c", 0, 0.5, 0.5]], "relaxed_in": "revTPSS", "starting_structure": "a measured one from the Crystallography Open Database"}, "values": {"bulk_modulus_in_GPa": null, "shear_modulus_in_GPa": null, "Young's_modulus_in_GPa": null}, "notes_on_the_results": {"notes": ["Stiffness: no reliable result. A strained cell lies 3.9 meV per atom lower than it would if its stress were linear in the strain, so the stresses give no reliable elastic constants. That can happen where a strain lets an open shell's orbitals or spins settle into another state, or where the crystal is near an instability.", "A linear fit to the stresses all the same gives, in GPa, C₁₁ = 330, C₁₂ = 185, C₄₄ = 158 (atoms relaxed under strains of about 2%). Hill's mean of those gives a bulk modulus of 233 GPa and a shear modulus of 116 GPa. These numbers may be far off, and don't count as results."]}, "run_times": {"this_calculation": ["The learned potential PET-OMat, finite-difference Hessian to precondition DFT's relaxation, 3 runs (4 atoms): 1 s each on 4 vCPUs (AMD EPYC), summing to 3 s.", "VASP, revTPSS relaxation in a fixed cell for the elastic constants, 2 runs (4 atoms, 21×21×21 k-mesh, spin-polarised, 1 step): 18 to 21 min each on 32 vCPUs (AMD EPYC).", "VASP, revTPSS relaxation in a fixed cell for the elastic constants (4 atoms, 21×21×21 k-mesh, spin-polarised, 1 step): 5.5 min on 16 vCPUs (AMD EPYC).", "Together these used 22 vCPU-hours."]}}